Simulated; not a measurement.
{"formula": "MnNi3Ge2", "space_group": "P6_3/mmc", "property": "orbital make-up of the electronic states", "method": {"name": "r²SCAN, with Löwdin's projections of the states", "program": "our DFT code", "known_error": "In our tests on 61 crystals, our DFT code and VASP agreed within 0.05 eV on a centre and 1 point on a share nine times in ten, but another choice of orbitals often changes a share by 10 to 60% of itself, and typically moves a centre by 0.1 eV, or by 0.3 for an early metal's d and 0.7 for a metal's p."}, "notes": ["Our DFT code projects the states on free atoms' orbitals, made orthogonal by Löwdin's method, and our own script averages over energy, so counts and shares are approximate.", "A shell's centre is the mean energy of the middle 80% of its filled states, over all its element's atoms, and its marks are the means around their 10% and 90% points. Its count includes its share of the bonds, so a formally empty shell has one too.", "Energies are from the Fermi level, and states are counted down to −12 eV, or −17 for Ge 4s and Ge 4p. A shell may have gaps between its marks, so its centre is a mean and needn't be a level. Weight in a distant band can pull a mark far out, and the centre too.", "Densities of states are of both spins, and are converged to about 5%, except beside narrow peaks and in dips. Those at the Fermi level are averaged over about 0.1 eV, so beside a steep edge they take in its tail.", "The rest of the states lies in shells that aren't named, such as most elements' outer s, or in no orbital, as between the atoms. Most metals' empty p shells aren't projected on, so their neighbours' counts and shares take in part of that weight.", "The remaining notes are on the crystal's structure and ground state.", "r²SCAN can give a metal moments that are too large, or that the real one lacks, and can choose the wrong order."], "values": {"filled_shells": {"Mn 3d": {"electrons_per_atom": 5.6, "centre_eV": -3.33, "lower_mark_eV": -5.1, "upper_mark_eV": -1.4}, "Ni 3d": {"electrons_per_atom": 8.9, "centre_eV": -2.41, "lower_mark_eV": -4.3, "upper_mark_eV": -1.2}, "Ge 4s": {"electrons_per_atom": 1.5, "centre_eV": -9.9, "lower_mark_eV": -12.1, "upper_mark_eV": -4.4}, "Ge 4p": {"electrons_per_atom": 3.2, "centre_eV": -4.7, "lower_mark_eV": -7.8, "upper_mark_eV": -1.5}}, "states_at_the_fermi_level_per_eV_per_atom": 0.56, "mean_states_per_eV_per_atom_in_ranges_from_the_fermi_level": {"−1.5 to 0 eV": 0.7, "−0.3 to 0 eV": 0.4, "0 to 0.3 eV": 0.57, "0 to 1.5 eV": 0.43}, "shares_at_the_fermi_level_percent": {"Ni 3d": 54, "Ge 4p": 17, "Mn 3d": 15, "Ge 4s": 5, "the rest": 8}, "states_at_the_fermi_level_per_eV_per_atom_of_its_element": {"Mn 3d": 0.52, "Ni 3d": 0.61, "Ge 4s": 0.088, "Ge 4p": 0.29}}, "structure": {"cell": {"a": 4.012, "c": 10.658}, "sites": [["Mn", "2b", 0, 0, 0.25], ["Ni", "2a", 0, 0, 0], ["Ni", "4f", "1/3", "2/3", 0.1268], ["Ge", "4f", "1/3", "2/3", 0.6048]], "relaxed_in": "r²SCAN", "starting_structure": "a calculated one from the Alexandria database"}, "ground_state": {"method": "r²SCAN", "program": "our DFT code", "energy_above_hull_meV_per_atom": 29, "magnetic_order": "antiferromagnetic"}, "notes_on_the_results": {"notes": ["Within 1.5 eV of the Fermi level the density of states, per eV and atom and averaged over about 0.1 eV, is highest (1.85) at the lower end of that range. Within 1.5 eV of the Fermi level it is lowest (0.31) at +1.30 eV."]}, "run_times": {"this_property": ["Our DFT code, r²SCAN single point with density of states (12 atoms, 400 k-points, 2,527-point k-mesh for the density of states, spin-polarised): 77 s on 16 vCPUs (AMD EPYC)."]}}